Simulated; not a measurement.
{"reaction": "Ga(OAc)3 → Ga(OAc)2 + OAc", "what": "Loss of OAc from tris(acetato)gallium as a radical, in the gas", "ligands": {"OAc": "acetato"}, "about": "Each species is calculated as one uncharged molecule in vacuum, in its lowest form found, whatever its form in a real solid, liquid or vapour. Molecules are chosen to fill series, and some have never been made.", "series": ["Loss of OAc from M(OAc)3 as a radical, in the gas", "Loss of X from GaX3 as a radical, in the gas", "Loss of OAc from Ga(OAc)Z2 as a radical, in the gas"], "method": {"program": "The DFT code, in Gaussian basis sets, with all electrons and scalar relativity (X2C).", "structures": "Shapes, conformers and spins were searched with the learned potential OrbMol-v2. The lowest few of each spin were then relaxed in PBE0-D3(BJ), which also gave the harmonic vibrations. That used x2c-TZVPPall on C and H, and the energies' basis on other atoms.", "energies": "Single points on those structures, each with a search for lower electronic states, in x2c-TZVPPall (quadruple zeta from K on) with added diffuse functions, and with no counterpoise correction. Open shells are unrestricted, and so is a singlet where that lowers it. Each species has the spin that is lowest in ωB97M-V, which is the main method. ωB97M(2) is a double hybrid.", "CCSD(T)": "On restricted Hartree–Fock orbitals, in x2c-TZVPPall, plus MP2's change on going to x2c-QZVPPall with added diffuse functions. Hf to Hg instead have cc-pwCVTZ-PP and cc-pwCVQZ-PP, with core potentials. The valence is correlated, with any shells just under it, and the rest is frozen. It isn't extrapolated to a complete basis. Where CCSD(T)'s reference wasn't Hartree–Fock's lowest determinant, both runs of MP2 kept that reference, by maximum overlap. ", "thermal_terms": "An ideal gas at 1 bar, of rigid rotors with PBE0-D3(BJ)'s unscaled harmonic vibrations. The entropy of modes under about 100 cm⁻¹ is damped by Grimme's formula. Only one conformer counts, so entropies and free energies of floppy molecules are rough. All the methods share these terms, and the spin–orbit shift.", "charges_and_bond_orders": "Intrinsic charges and spin populations come from the DFT code's own form of intrinsic atomic orbitals, and bond orders are Wiberg–Mayer indices in similar orbitals.", "spin_orbit_coupling": "Only degenerate radicals' first-order lowering is counted, from their PBE0 orbitals, or for a free atom from the DFT code's built-in PBE atom."}, "check_against_measurements": "This reaction counts as unchecked, as the check had too few cases like it. On 36 measured main-group bond enthalpies (nearly all to H, halogens or alkyls, and none of them to Ga or In), ωB97M-V is off by a mean of 10 kJ/mol (3.1%), and passes the marks that were set beforehand.", "check_of_the_search": "Of 139 random reactions that were searched again, with 2.5 times the effort and other random starts, 0 of 263 species and 2 of 32 saddles came out over 4 kJ/mol lower. The largest fall in a barrier was 41 kJ/mol (13%). The reaction enthalpies moved by a mean of 0.1 kJ/mol (0.04%). That leaves out 1 whose repeat hadn't ended.", "doubts": ["Some of these results are doubtful; see the notes after them."], "products_less_reactants": {"enthalpy_at_298_K_kJ_per_mol": {"ωB97M-V": 453.7, "PBE0-D3(BJ)": 424.1, "r²SCAN-D4": 412.6, "ωB97M(2)": 454.4, "CCSD(T)": 461.8}, "agreement": "The 5 values agree on its sign. They span 49 kJ/mol, or 11% of ωB97M-V's.", "its_parts_kJ_per_mol": {"ωB97M-V electronic energy": 466.1, "spin–orbit shift": 0.0, "PBE0-D3(BJ) zero-point energy": -14.1, "heating to 298 K": 1.7}, "PBE0-D3(BJ)_entropy_at_298_K_J_per_mol_K": 210, "ωB97M-V_Gibbs_energy_at_1_bar_kJ_per_mol": {"298 K": 391, "500 K": 348, "700 K": 305}, "D3(BJ)_dispersion's_part_of_PBE0's_value_kJ_per_mol": 10.0}, "the_broken_bond_in_PBE0-D3(BJ)": {"ligand": "OAc", "binds": "by 2 of its 2 possible donor atoms", "distances_Å": {"Ga–O": [2.004, 2.006]}, "sum_of_those_bonds'_orders": 0.8, "ligand's_intrinsic_charge_e": -0.42, "ligand's_Bader_charge_e": -0.67, "electronic_energy_to_part_the_unrelaxed_fragments_kJ_per_mol": 454, "their_relaxation_afterwards_kJ_per_mol": {"the rest": -10, "the ligand": -8}}, "ceilings_on_the_rate": {"method": "A rough ceiling, as no path was searched: the equilibrium constant, times the rate at which the two products would rejoin if every collision of hard spheres 5 Å across did so, and at most kT/h. A barrier to rejoining, a change of spin or the need to line up makes the real rate lower, perhaps by powers of ten. It's the forward rate alone, in the high-pressure limit, so a small molecule at a reactor's pressure can be far slower, and a surface far faster. The rates aren't checked against measurements, and an error of 10 kJ/mol changes one 8-fold at 300 °C. The methods share their entropies, whose error can be tenfold too, and isn't in the spread.", "200 °C": {"log10_of_the_rate_per_s": {"ωB97M-V": -29.3, "PBE0-D3(BJ)": -26.0, "r²SCAN-D4": -24.7, "ωB97M(2)": -29.3, "CCSD(T)": -30.2}, "spread_across_methods_in_powers_of_ten": 5.4, "in_ωB97M-V": {"set_by": "the products' parting", "ΔH_kJ_per_mol": 452, "log10_of_the_prefactor_of_exp(−ΔH/RT)_per_s": 20.7}}, "300 °C": {"log10_of_the_rate_per_s": {"ωB97M-V": -20.6, "PBE0-D3(BJ)": -17.9, "r²SCAN-D4": -16.8, "ωB97M(2)": -20.6, "CCSD(T)": -21.3}, "spread_across_methods_in_powers_of_ten": 4.5, "in_ωB97M-V": {"set_by": "the products' parting", "ΔH_kJ_per_mol": 451, "log10_of_the_prefactor_of_exp(−ΔH/RT)_per_s": 20.6}}, "400 °C": {"log10_of_the_rate_per_s": {"ωB97M-V": -14.4, "PBE0-D3(BJ)": -12.1, "r²SCAN-D4": -11.2, "ωB97M(2)": -14.5, "CCSD(T)": -15.1}, "spread_across_methods_in_powers_of_ten": 3.8, "in_ωB97M-V": {"set_by": "the products' parting", "ΔH_kJ_per_mol": 450, "log10_of_the_prefactor_of_exp(−ΔH/RT)_per_s": 20.5}}}, "species": [{"species": "Ga(OAc)3", "name": "tris(acetato)gallium", "formula": "C6H9GaO6", "spin": "singlet", "starts_relaxed": {"by the learned potential": 32, "by DFT, until clearly higher": 1}, "in_PBE0-D3(BJ)": {"bonds_to_the_centre": [{"ligand": "OAc", "count": 3, "binds": "by 2 of its 2 possible donor atoms", "distances_Å": {"Ga–O": [2.004, 2.005]}, "sum_of_those_bonds'_orders": 0.8, "ligand's_intrinsic_charge_e": -0.42}], "angles_degrees": {"O–Ga–O": [65, 99, 100, 157]}, "centre's_charge_e": {"intrinsic": 1.26, "Bader": 2.0}, "dipole_moment_D": 0.14, "highest_filled_level_eV": -8.51, "orbital_gap_eV": 8.24, "zero_point_energy_kJ_per_mol": 408.8, "entropy_at_298_K_J_per_mol_K": 519, "strongest_harmonic_infrared_bands_[cm⁻¹,km/mol]": [[384, 222], [733, 234], [1450, 164], [1540, 929], [1622, 537]], "atoms_Å": "Ga 0.000 0.000 0.000; O -1.875 -0.604 0.373; C -2.141 -0.435 -0.853; C -3.488 -0.745 -1.403; O -1.208 -0.015 -1.598; H -3.475 -1.777 -1.762; H -3.710 -0.097 -2.247; H -4.245 -0.659 -0.629; O 0.886 -1.781 -0.244; C 1.250 -1.734 0.967; C 2.071 -2.817 1.571; O 0.910 -0.716 1.638; H 3.123 -2.543 1.463; H 1.906 -3.757 1.050; H 1.853 -2.910 2.632; O 1.459 1.188 -0.696; C 0.903 2.162 -0.111; C 1.488 3.529 -0.152; O -0.162 1.924 0.532; H 0.697 4.276 -0.156; H 2.140 3.641 -1.014; H 2.079 3.671 0.756"}}, {"species": "Ga(OAc)2", "name": "bis(acetato)gallium", "formula": "C4H6GaO4", "spin": "doublet", "⟨S²⟩_in_ωB97M-V": 0.752, "starts_relaxed": {"by the learned potential": 32, "by DFT, until clearly higher": 1}, "in_PBE0-D3(BJ)": {"bonds_to_the_centre": [{"ligand": "OAc", "count": 2, "binds": "by 2 of its 2 possible donor atoms", "distances_Å": {"Ga–O": [1.982, 2.12]}, "sum_of_those_bonds'_orders": 0.83, "ligand's_intrinsic_charge_e": -0.42}], "angles_degrees": {"O–Ga–O": [64, 96, 106, 148]}, "centre's_charge_e": {"intrinsic": 0.84, "Bader": 1.33}, "centre's_intrinsic_spin_population": 0.78, "dipole_moment_D": 1.57, "highest_filled_level_eV": -6.07, "orbital_gap_eV": 3.23, "zero_point_energy_kJ_per_mol": 269.7, "entropy_at_298_K_J_per_mol_K": 444, "strongest_harmonic_infrared_bands_[cm⁻¹,km/mol]": [[713, 151], [1451, 88], [1500, 469], [1590, 126], [1609, 293]], "atoms_Å": "Ga 0.000 0.000 0.000; O 0.102 2.095 0.311; C 1.003 2.092 -0.562; C 1.706 3.340 -0.973; O 1.328 0.980 -1.098; H 1.759 3.390 -2.060; H 1.205 4.215 -0.569; H 2.730 3.300 -0.597; O 0.948 -0.511 1.664; C 1.345 -1.607 1.144; C 2.202 -2.532 1.938; O 1.010 -1.864 -0.038; H 2.278 -3.500 1.450; H 1.801 -2.633 2.946; H 3.198 -2.092 2.024"}}, {"species": "OAc", "name": "the neutral radical of the acetato ligand", "formula": "C2H3O2", "smiles": "CC([O])=O", "spin": "doublet", "⟨S²⟩_in_ωB97M-V": 0.757}], "notes_on_the_results": {"doubts": ["The DFT code warned of OAc in CCSD(T) (other roots, reference not lowest), so that method's value is less sure."]}, "run_times": ["search over shapes, conformers and spins, with the learned potential OrbMol-v2, 3 runs (7 to 22 atoms): 19 to 187 s each on 4 vCPUs (AMD EPYC).", "PBE0-D3(BJ) relaxations and vibrations, in the DFT code (22 atoms): 212 s on 16 vCPUs (AMD EPYC).", "single points in four functionals, with PBE0's charges and bond orders, in the DFT code (22 atoms): 115 s on 16 vCPUs (AMD EPYC).", "PBE0-D3(BJ) relaxations and vibrations, in the DFT code (15 atoms): 403 s on 8 vCPUs (AMD EPYC).", "single points in four functionals, with PBE0's charges and bond orders, in the DFT code (15 atoms): 118 s on 8 vCPUs (AMD EPYC).", "PBE0-D3(BJ) relaxations and vibrations, in the DFT code (7 atoms): 73 s on 4 vCPUs (AMD EPYC).", "single points in four functionals, with PBE0's charges and bond orders, in the DFT code (7 atoms): 21 s on 4 vCPUs (AMD EPYC).", "CCSD(T) in a triple-zeta basis, and MP2 in a quadruple-zeta one, in the DFT code (22 atoms): 41 s on one H100.", "CCSD(T) in a triple-zeta basis, and MP2 in a quadruple-zeta one, in the DFT code, in which at least one calculation stopped for want of memory (15 atoms): 65 s on 16 vCPUs (AMD EPYC).", "CCSD(T) in a triple-zeta basis, and MP2 in a quadruple-zeta one, in the DFT code (15 atoms): 1,102 s on 32 vCPUs (AMD EPYC).", "CCSD(T) in a triple-zeta basis, and MP2 in a quadruple-zeta one, in the DFT code, 2 runs (7 atoms): 58 to 77 s each on 8 vCPUs (AMD EPYC, Intel Xeon).", "PBE0-D3(BJ) single points of the two unrelaxed fragments, in the DFT code (15 atoms): 18 s on 8 vCPUs (AMD EPYC)."]}